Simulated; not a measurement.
{"subject": "Segregation of W in place of Si to the (101) twin boundary of NiSi (MnP type)", "series": ["Guests in place of Si at the (101) twin boundary of NiSi (MnP type), in which the guest changes", "W in place of Si at the grain boundaries of NiSi (MnP type), in which the boundary changes"], "method": "Plane-wave PAW r²SCAN, at a cutoff of 480 eV, with no spin–orbit coupling, zero-point energy or entropy. The periodic cell has 224 sites and one guest for every 1.01 nm² of the boundary, 10.1 Å from its images. Its size is fixed, and its second boundary, whose atoms are held, is 13.3 Å away. The learned potential PET-MAD proposed forms at the boundary from 50 starts. r²SCAN relaxed 8 of those forms, mostly the likeliest to be lowest. The perfect crystal, in a cell of 96 sites, was searched likewise. Throughout, the perfect crystal included, the guest replaces one Si atom. It may prefer another sort of site, which isn't compared here. The boundary has more symmetry than the whole cell, so some of the forms that were relaxed may be near copies. Only the lowest of any that match is listed. A guest beside a vacancy wasn't tried, and a large one may lie lower there. Relaxations ran to 0.015 eV/Å, looser than the program's default, on 4 k-points with a Gaussian smearing of 0.25 eV. Each energy is a single point on 21 k-points, at a smearing of 0.15 eV, with a search for lower electronic states, extrapolated to no smearing. In those the program solves a few k-points and interpolates to the rest, which isn't its default, and the search's trials take a coarser mesh. The other cells' meshes are about as dense. The other methods are such single points on r²SCAN's lowest structures, scaled to their own volume of NiSi: PBEsol (360 eV, lengths × 0.9978) and RPBE (360 eV, lengths × 1.0162). Neighbours are an element's atoms up to 1.25 times as far as its nearest. A segregation energy is a form's energy less that of the guest's lowest form in the perfect crystal, so a negative one means that the boundary binds it. Whether the guest would dissolve or precipitate isn't tested.", "known_errors": "In our tests on 6 cases in conducting compounds, twice the area moved the lowest segregation energy by 0.03 eV on average (3% of the mean size, and at most 0.05 eV), and the change in the work of separation by 0.02 eV on average (2% of the mean size, and at most 0.03 eV). Harder searches on other potentials found a form over 0.05 eV lower, in the bulk or at the boundary, in 1 of 20 random cases, and on the faces in 1 of 20. The wider cells were of NiAl, RuAl and TiN, the searches were in those, ZrN and TaN, and neither had a silicide or an antisite.", "lab_check": "Too few measurements could be compared to pass or fail our segregation energies in conducting compounds. Against the only one, a loosely measured free energy in NiAl, r²SCAN bound the guest too strongly, by 438% of the measured size.", "clean_boundary": {"method": "r²SCAN", "crystal": "MnP type", "disorientation_deg": 85.01, "energy_J_m2": 0.573, "excess_volume_A": 0.15, "work_of_separation_J_m2": 3.5, "roomiest_hole_radius_A": 2.06, "roomiest_hole_radius_in_the_bulk_A": 1.93, "repeat_in_coincidence_cells": 2, "found_by": "A search of 978 trials on interatomic potentials, ranked by the learned PET-MAD, varied the grains' slide, the boundary's number of atoms and its repeat, at the crystal's composition. r²SCAN relaxed the lowest candidates, and this is the lowest of those that ended soundly, or the simplest that ties with it."}, "in_the_perfect_crystal": [{"form": "in place of Si", "r²SCAN": {"site_without_the_guest": {"neighbours": "6 Ni at a mean 2.34 Å and 4 Si at a mean 2.91 Å", "Voronoi_volume_A3": 12.3}, "guest_off_that_site_A": 0.33, "guest_to_neighbours_A": {"Ni": [2.38, 2.38, 2.51, 2.53, 2.53, 2.54], "Si": [2.66, 2.67, 2.86, 3.0, 3.08, 3.1]}, "guest_Voronoi_volume_A3": 13.4, "largest_move_of_the_host_A": 0.29, "guest_Bader_charge_e": 0.79}}], "at_the_boundary": [{"form": "in place of Si, 0.2 Å from the plane (the roomiest site)", "r²SCAN": {"site_without_the_guest": {"neighbours": "5 Ni at a mean 2.33 Å and 5 Si at a mean 2.96 Å", "Voronoi_volume_A3": 13.5}, "guest_to_neighbours_A": {"Ni": [2.4, 2.46, 2.46, 2.47, 2.47, 2.94], "Si": [2.76, 2.77, 2.94, 3.02, 3.03]}, "guest_Voronoi_volume_A3": 14.5, "largest_move_of_the_host_A": 0.22, "guest_Bader_charge_e": 0.87, "segregation_energy_eV": -1.39}}, {"form": "in place of Si, 1.8 Å from the plane", "r²SCAN": {"site_without_the_guest": {"neighbours": "5 Ni at a mean 2.34 Å and 5 Si at a mean 2.83 Å", "Voronoi_volume_A3": 13.4}, "guest_to_neighbours_A": {"Ni": [2.35, 2.37, 2.42, 2.56, 2.56], "Si": [2.66, 2.67, 2.72, 2.78, 2.87]}, "guest_Voronoi_volume_A3": 14.0, "largest_move_of_the_host_A": 0.24, "guest_Bader_charge_e": 0.83, "segregation_energy_eV": -0.85}}, {"form": "in place of Si, 3.2 Å from the plane", "r²SCAN": {"site_without_the_guest": {"neighbours": "6 Ni at a mean 2.37 Å and 4 Si at a mean 2.83 Å", "Voronoi_volume_A3": 12.6}, "guest_off_that_site_A": 0.39, "guest_to_neighbours_A": {"Ni": [2.44, 2.44, 2.44, 2.56, 2.64, 2.64], "Si": [2.51, 2.51, 2.62]}, "guest_Voronoi_volume_A3": 13.6, "largest_move_of_the_host_A": 0.24, "guest_Bader_charge_e": 0.69, "segregation_energy_eV": -0.36}}], "lowest_form": {"segregation_energy_eV": {"r²SCAN": -1.39, "PBEsol": -1.28, "RPBE": -1.17}, "agreement": "The methods agree on the sign. In r²SCAN, PBEsol and RPBE the boundary binds the guest. They span 0.22 eV, or 16% of the largest."}, "cohesion": {"method": "The cell is parted at the weakest cut that was found for the clean boundary (others may be as weak) by 13 Å of vacuum, with a dipole correction, and relaxed. The change in the work of separation is the guest's energy on the faces less that in its lowest form at the boundary (Rice and Wang's measure), so a positive one strengthens it and a negative one embrittles it. This is ideal brittle parting, with no plasticity, and it matters only as far as the guest gathers there. r²SCAN relaxed 7 of the potential's forms on the faces.", "lab_check": "Too few measurements could be compared to pass or fail our changes to cohesion in conducting compounds. r²SCAN had the right sign for 0 of 2 guests that mechanical tests find to strengthen NiAl's boundaries, or for 2 of 2 with the guest left where the cut finds it. No other compound was checked.", "doubts": ["Some of these results are doubtful; see the notes after them."], "with_the_guest_in_its_lowest_form_on_or_just_under_either_face": {"form": "in place of Si, 0.9 Å beneath the outermost plane of a face that ends in Ni and Si", "r²SCAN": {"site_without_the_guest": {"neighbours": "6 Ni at a mean 2.32 Å and 3 Si at a mean 2.82 Å", "Voronoi_volume_A3": 12.3}, "guest_off_that_site_A": 0.46, "guest_to_neighbours_A": {"Ni": [2.36, 2.36, 2.52, 2.59, 2.6, 2.66], "Si": [2.75, 2.75, 2.86, 2.86, 3.04]}, "guest_Voronoi_volume_A3": 14.9, "largest_move_of_the_host_A": 0.5, "guest_Bader_charge_e": 0.84, "change_in_work_function_eV": 0.04}}, "with_the_guest_left_where_that_cut_finds_it": {"form": "0.3 Å beneath the outermost plane of a face that ends in Ni and Si, with one Si site left empty 1.6 Å away", "r²SCAN": {"site_without_the_guest": {"neighbours": "5 Ni at a mean 2.47 Å and 2 Si at a mean 2.53 Å"}, "guest_off_that_site_A": 1.65, "guest_to_neighbours_A": {"Ni": [2.25, 2.6, 2.6], "Si": [2.58, 2.58, 2.61, 2.76, 2.76]}, "largest_move_of_the_host_A": 0.99, "guest_Bader_charge_e": 0.61, "change_in_work_function_eV": -0.29, "segregation_energy_eV": -1.05}}, "notes_on_the_results": {"doubts": ["A form that counts on the faces moves three or more of the host's atoms by over 0.6 Å in this narrow cell, so its energy may depend on the coverage. ", "So its faces are metastable, and the value of a guest that disturbs them is unsure by up to about 1.3 eV."]}}, "structure": {"about": "The lowest form at the boundary, relaxed in r²SCAN, in Å, from the guest outwards. The boundary is normal to z.", "cell": [[6.689, 7.559, 0.0], [-6.689, 7.559, 0.0], [0.0, 0.0, 26.658]], "atoms": "W 0.00 0.00 0.00; Ni 0.00 1.07 2.14; Ni -1.74 0.99 -1.43; Ni 1.75 0.98 -1.43; Ni -2.09 -1.31 0.01; Ni 2.10 -1.31 0.01; Si -1.69 -0.49 2.13; Si 1.70 -0.49 2.13; Ni 0.00 -2.58 -1.42; Si 0.00 0.72 -2.85; Si -1.68 -1.18 -2.22; Si 1.69 -1.18 -2.22; Ni -1.87 2.39 0.68; Ni 1.88 2.39 0.68; Si -3.42 0.60 0.07; Si 3.42 0.60 0.07; Si 0.00 3.73 0.51; Si 0.00 -3.74 0.54; Ni -1.58 -2.82 2.04; Ni 1.58 -2.82 2.04; Si 1.69 3.26 -1.50; Si -1.69 3.26 -1.50; Ni 0.00 -1.47 -3.78; Si 0.00 -0.01 4.20; Ni -3.41 1.06 2.26; Si -1.68 2.54 2.93; Si 1.69 2.54 2.93; Ni 3.41 1.06 2.26; Si -3.44 0.74 -2.92; Si 3.44 0.74 -2.92; Ni -3.37 -2.73 -1.59; Ni 3.37 -2.73 -1.59; Ni -1.68 2.23 -3.70; Ni 1.68 2.22 -3.70; Si -3.38 -3.23 0.62; Si 3.39 -3.23 0.62; Si 0.00 -3.07 3.64; Si -1.66 -4.25 -1.49; Si 1.66 -4.25 -1.49; Ni -1.69 -1.55 4.35; Ni 1.69 -1.55 4.35; Ni -4.80 -1.34 -0.01; Ni 4.80 -1.34 -0.01; Ni 0.00 2.23 4.47; Ni 0.00 4.84 -1.47; Si 0.00 -3.70 -3.47; Si 0.00 3.77 -3.52; Ni 0.00 0.72 -5.16; Ni -3.34 -1.48 -3.81; Ni 3.34 -1.48 -3.81; Ni -1.51 4.69 2.03; Ni 1.52 4.69 2.03; Si -3.36 0.00 4.22; Si 3.36 0.00 4.22; Ni -1.89 -5.06 0.68; Ni 1.89 -5.06 0.68; Ni -5.18 0.97 -1.37; Ni 5.19 0.97 -1.37; Si -5.04 -0.55 2.16; Si 5.05 -0.55 2.16; Si -5.02 -1.21 -2.26; Si 5.03 -1.21 -2.26; Si -1.67 -0.84 -5.34; Si 1.68 -0.85 -5.35; Si 0.00 4.44 3.66; Si -3.36 -3.06 3.53; Si 3.37 -3.06 3.53; Si 1.66 -4.97 2.93; Si -1.65 -4.97 2.93; Ni -3.35 2.29 4.48; Ni 3.35 2.29 4.48; Ni -1.67 0.65 5.79; Ni 1.68 0.65 5.80; Si -3.33 -3.77 -3.57; Si 3.34 -3.77 -3.57; Ni -1.66 -3.10 -5.13; Ni 3.36 0.74 -5.19; Ni -3.36 0.74 -5.19; Ni 1.66 -3.11 -5.14; Si -1.67 2.23 -5.96; Si 1.67 2.23 -5.97; Ni 0.00 -3.05 5.87; Ni -1.62 -5.30 -3.71; Ni 1.63 -5.30 -3.71; Ni 0.00 -6.47 2.14; Ni -5.01 -1.57 4.37; Ni 5.02 -1.57 4.37; Si -1.67 2.91 6.01; Si 1.68 2.91 6.03; Ni 0.00 -5.29 4.48; Ni -1.66 4.43 -5.13; Ni 1.67 4.43 -5.13; Si -1.67 -1.55 6.62; Si 1.68 -1.56 6.63; Ni 0.00 6.03 -3.81; Si 0.00 -0.30 -7.29; Si 0.01 0.38 7.36; Si 5.02 -0.86 -5.35; Ni 3.35 -3.06 5.84; Ni -3.35 -3.06 5.84; Si -5.02 -0.87 -5.37; Ni 0.00 4.50 5.88; Si 0.00 -6.89 -3.01; Si 0.00 -3.39 -6.71; Si 0.00 7.54 0.14; Ni 5.02 0.66 5.80; Ni -5.02 0.65 5.80; Si -1.67 -4.63 6.02; Ni 0.00 1.96 -7.54; Si 1.67 -4.64 6.03; Ni -1.67 -1.88 -7.45; Si 0.01 4.16 -6.71; Ni 1.68 -1.88 -7.49; Si -3.35 -0.30 -7.31; Si 3.35 -0.30 -7.31; Si 3.35 0.38 7.37; Si -3.35 0.38 7.37; Si -1.66 -5.30 -5.98; Si 1.67 -5.31 -5.98; Si 3.34 -3.39 -6.70; Si -3.35 -3.39 -6.70; Ni 0.00 -1.83 8.20; Si 5.02 -1.55 6.63; Si -5.01 -1.55 6.64; Ni -3.34 1.96 -7.54; Ni 3.35 1.96 -7.54; Ni -1.67 1.88 8.12; Ni 1.68 1.89 8.16; Ni 0.00 -6.83 -5.23; Si 0.00 -7.55 4.19; Si 0.00 3.46 7.98; Si 0.00 -4.09 7.98; Ni 1.67 0.32 -8.85; Ni -1.67 0.36 -8.86; Ni -3.34 -1.82 8.20; Ni 3.36 -1.82 8.20; Ni -5.01 -1.89 -7.50; Si -3.34 3.47 7.97; Si 3.35 3.47 7.97; Ni 0.00 -5.60 -7.55; Ni -1.67 5.67 -7.46; Ni 0.01 -3.39 -8.97; Si 1.67 2.61 -9.11; Ni 0.01 0.39 9.63; Si -1.67 2.61 -9.17; Ni -5.01 1.89 8.16; Ni 0.01 4.17 -8.97; Si 1.67 -1.18 9.78; Si -1.67 -1.85 -9.68; Ni 0.00 5.73 8.21; Si -1.67 -1.18 9.83; Ni -1.67 -5.67 8.12; Si 1.68 -1.89 -9.80; Ni 3.34 -3.39 -8.97; Ni -3.35 -3.39 -8.97; Ni -5.02 0.32 -8.86; Ni 5.02 0.36 -8.87; Ni 3.34 0.39 9.64; Ni -3.35 0.39 9.64; Ni -1.67 -3.43 9.53; Ni 1.68 -3.46 9.52; Si 0.00 -7.18 7.37; Si 0.00 7.25 -7.32; Si 0.01 0.05 -10.41; Ni 1.67 4.10 9.52; Si 1.68 -4.95 -9.12; Ni -1.67 4.13 9.53; Si -1.67 -4.95 -9.17; Si -1.67 1.92 10.35; Si 1.68 1.89 10.47; Si 3.34 0.05 -10.41; Si -3.34 0.05 -10.41; Si -5.01 -1.18 9.78; Si 5.02 -1.85 -9.69; Si 5.02 -1.18 9.83; Si -5.01 -1.89 -9.81; Ni 1.68 1.56 -11.09; Ni -1.67 1.52 -11.22; Ni -0.12 -2.12 -11.30; Si 0.00 3.12 -11.17; Si 0.01 -3.73 11.08; Si 0.01 3.83 11.08; Si -5.01 1.89 10.47; Si 0.00 -0.66 11.84; Si -1.67 -5.63 10.35; Ni -3.21 -2.12 -11.30; Ni 3.48 -2.12 -11.30; Ni 0.01 -7.17 9.64; Si 0.00 -4.44 -11.17; Si -3.34 3.13 -11.17; Ni -0.12 1.66 11.96; Ni 1.68 -2.22 11.75; Si 3.35 3.13 -11.17; Si 3.34 -3.73 11.08; Si -3.35 -3.73 11.08; Ni -1.67 -2.26 11.88; Ni -5.01 1.56 -11.09; Si -3.34 -0.65 11.84; Si 3.35 -0.65 11.84; Ni 5.02 1.52 -11.22; Ni -3.21 1.66 11.96; Ni -0.12 5.44 -11.30; Ni 3.48 1.66 11.96; Ni 0.27 0.13 -12.65; Si 0.00 -7.51 -10.42; Si 1.68 -1.79 -12.70; Si -1.67 -1.13 -12.79; Ni 1.68 5.34 11.75; Ni 3.08 0.13 -12.65; Ni -1.67 5.30 11.88; Ni -3.61 0.13 -12.65; Ni -0.12 -5.90 11.96; Si 1.68 1.99 -13.30; Si -1.67 2.65 -13.21; Si 0.00 6.90 11.84; Si -5.01 -1.79 -12.70; Si 5.02 -1.13 -12.79; Ni 0.27 -3.65 13.32; Ni 0.27 3.91 13.32; Ni 3.08 -3.65 13.32; Si -1.67 -4.91 -13.21; Ni -6.42 0.13 -12.65; Ni 3.08 3.91 13.32; Si 1.68 -5.57 -13.30"}, "run_times": ["relaxations with the learned potential PET-MAD, which propose the guest's sites, 3 runs (96 to 224 atoms): 52 to 591 s each on 16 vCPUs (AMD EPYC, Intel Xeon).", "r²SCAN relaxation, 2 runs (96 atoms): 98 to 214 s each on 8 vCPUs (AMD EPYC).", "r²SCAN single point, with a search for lower electronic states, in the DFT code, 2 runs (96 atoms): 336 to 741 s each on 8 vCPUs (AMD EPYC).", "PBEsol stresses of the perfect crystal, for its lattice, in the DFT code (8 atoms): 54 s on 16 vCPUs (AMD EPYC).", "PBEsol single point, with a search for lower electronic states, in the DFT code, 2 runs (96 atoms): 165 to 244 s each on 8 vCPUs (AMD EPYC).", "RPBE stresses of the perfect crystal, for its lattice, in the DFT code (8 atoms): 49 s on 16 vCPUs (AMD EPYC).", "RPBE single point, with a search for lower electronic states, in the DFT code, 2 runs (96 atoms): 156 to 273 s each on 8 vCPUs (AMD EPYC).", "r²SCAN relaxation (224 atoms): 14 s on one H200.", "r²SCAN relaxation, 17 runs (224 atoms): 149 to 992 s each on 16 vCPUs (AMD EPYC, AMD EPYC 9755, Intel Xeon, Intel Xeon 6975P-C).", "r²SCAN single point, with a search for lower electronic states, in the DFT code, 2 runs (224 atoms): 51 to 81 s each on one H200.", "r²SCAN relaxation, 6 runs (224 atoms): 13 to 27 s each on one H100.", "r²SCAN single point, with a search for lower electronic states, in the DFT code, 9 runs (224 atoms): 54 to 115 s each on one H100.", "PBEsol single point, with a search for lower electronic states, in the DFT code, 5 runs (224 atoms): 28 to 43 s each on one H100.", "RPBE single point, with a search for lower electronic states, in the DFT code, 3 runs (224 atoms): 29 to 47 s each on one H100.", "RPBE single point, with a search for lower electronic states, in the DFT code, 2 runs (224 atoms): 33 to 40 s each on one H200."]}